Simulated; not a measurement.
{"formula": "Ni3P", "space_group": "Cmcm", "property": "surface energy and work function", "of": {"face": "(0 0 1)", "termination": "half a plane of NiP, with Ni at 1.26 Å beneath it as cut"}, "method": {"name": "r²SCAN on a slab", "program": "dft", "known_error": "In our r²SCAN tests, work functions were 0.2 eV too low on average and up to 0.7 (37 faces of 16 crystals), and five elements' mean surface energies within 21% of measurement; compounds' are untested."}, "notes": ["The slab has no spin, so any moment that Ni would take up at the face is left out.", "The surface stress is rough: in our test on one face of a metal, it went from 0.8 to 1.9 N/m with the mesh and the thickness.", "The cut leaves half of one plane on each side, and a face that ends in a whole plane can have very different values.", "The cut breaks 46.0 Ni–Ni (2.52 to 2.72 Å) and 30.6 Ni–P (2.22 to 2.30 Å) bonds per nm², for the two new faces together.", "The slab is bare and stoichiometric. A learned potential (PET-OMat) chose its cut and starting positions, from which r²SCAN relaxed it. A reconstruction may have been missed, and no other thickness was tried."], "caution": "The crystal's structure or ground state is in some doubt; see the notes after the results.", "values": {"surface_energy_J_per_m2": 2.21, "work_function_eV": 5.13, "tensile_surface_stress_averaged_over_directions_N_per_m": 1.9, "outer_atoms_move_out_from_slab_middle_A": {"P": -0.11, "Ni": -0.43}}, "structure": {"cell": {"a": 3.353, "b": 7.785, "c": 6.58}, "sites": [["Ni", "4c", 0, 0.0567, 0.25], ["Ni", "8f", 0, 0.3563, 0.0588], ["P", "4c", 0, 0.7593, 0.25]], "relaxed_in": "r²SCAN", "starting_structure": "a calculated one from the Alexandria database", "slab": {"atoms": 32, "thickness_A": 13.2, "surface_cell": {"a": 4.24, "b": 6.36, "gamma": 75.6}}}, "ground_state": {"method": "r²SCAN", "program": "dft", "energy_above_hull_meV_per_atom": 7, "magnetic_order": "none"}, "notes_on_the_results": {"notes": ["Another cut of this face gives 2.13 J/m².", "The remaining notes are on the crystal's structure and ground state.", "The crystal lies 7 meV per atom above another structure of this formula, a measured one (COD 9011823) in space group I-4."]}, "run_times": {"this_property": ["The learned potential PET-OMat, first guess at the structure, which DFT may not use (8 atoms): 11 s on 4 vCPUs (AMD EPYC).", "The learned potential PET-OMat, screening and relaxations of candidate slabs, 3 runs (at most 112 atoms): from 30 s (1 face) to 2.8 min (13 faces) on 16 vCPUs, summing to 3.9 min.", "r²SCAN relaxation in a fixed cell, 4 runs (cell with vacuum): from 21 s (16 atoms, 121 k-points, 5 steps) to 86 s (32 atoms, 54 k-points, 4 steps) on 16 vCPUs (AMD EPYC), summing to 3.9 min.", "r²SCAN single point, 8 runs: from 14 s (8 atoms, 2,890 k-points) to 2.1 min (32 atoms, 117 k-points, cell with vacuum) on 16 vCPUs (AMD EPYC), summing to 7.2 min.", "Together these used 4.0 vCPU-hours.", "These runs were for 4 cuts of its faces together."]}}